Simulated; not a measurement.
{"formula": "Sc3Te2S2", "space_group": "C2/m", "property": "lattice thermal conductivity", "of": {"temperature_K": 600}, "method": {"name": "the phonons' Boltzmann equation with three-phonon, four-phonon and isotope scattering but none by electrons, and wave-like tunnelling between branches, on forces from r²SCAN", "program": "The DFT code, phono3py 4.13 and FourPhonon 1.3, with our own scripts for the force constants", "known_error": "In our test on six metals, against the lattice's part in published calculations that have the electrons' scattering, three came within 15% and three were about 2 to 4 times too high, and four carbides and nitrides that we checked for their high values were 4 to 9 times too high."}, "notes": ["The crystal is taken as perfectly ordered, and any mixing of its elements on one kind of site, as in a solid solution, would usually lower the conductivity, and greatly if their masses differ widely.", "The conductivity is a mean over directions, for the perfect lattice as it is at 0 K, whether or not that survives to this temperature.", "The force constants were fitted to the forces in 206 randomly displaced supercells, without the long-range forces of Born charges, which need a gap.", "In r²SCAN the crystal has no gap, or one of under 0.1 eV. Heat that electrons carry, which is most of a good metal's, is left out, and so is their scattering of phonons. In our test, InAs, InSb and black phosphorus, whose calculated gaps are under 0.1 eV, came within 13% of their measured conductivities. Cu, TiC and θ-TaN came within 15% of the lattice's part in published calculations that have that scattering, but W was 4 times as high. Al was about 2 to 3.5 times as high as published even without it.", "The strongest bonds set the cubic forces' share, which says little of a loosely held atom.", "The carriers' medians are weighted by the heat that each mode carries, and that of the free path needn't be the product of the other two. These medians follow whichever modes still carry the heat, so more scattering can raise them.", "Branches are counted from the lowest at each wavevector.", "The phonons' mesh has 1,710 wavevectors, and a listed mode's share of the heat is that of all its equivalent wavevectors together. The modes nearest Γ also stand for the longer waves that the mesh misses, so their shares, and those of the lowest frequencies, depend on the mesh.", "Tunnelling between branches is in the conductivity, and is left out of the shares of the heat and of the medians. Tunnelling isn't calculated again for any figure in grains, with one isotope or without four-phonon scattering.", "The grains' walls are taken to scatter every phonon.", "The heat capacity and the diffusivity too are the vibrations' alone.", "The supercells' electrons are smeared by 0.2 eV, which weakens any anomaly that comes from the Fermi surface.", "Wavevectors q are in the reciprocal axes of the conventional cell.", "The values leave out spin–orbit coupling."], "caution": "Some of these results are doubtful; see the notes after them.", "structure": {"cell": {"a": 12.669, "b": 3.81, "c": 6.983, "beta": 98.26}, "sites": [["Sc", "2a", 0, 0, 0], ["Sc", "4i", 0.2413, 0, 0.769], ["Te", "4i", 0.1199, 0, 0.3793], ["S", "4i", 0.3714, 0, 0.0985]], "relaxed_in": "r²SCAN", "starting_structure": "a calculated one from the Alexandria database"}, "values": {"conductivity_W_per_m_K": 2.9, "conductivity_by_axis_W_per_m_K": {"a": 2.6, "b": 3.4, "c": 2.5}, "principal_conductivities_W_per_m_K": [2.2, 3.0, 3.4], "isotopically_pure_conductivity_W_per_m_K": 2.9, "conductivity_in_100_nm_grains_W_per_m_K": 2.2, "lattice_thermal_diffusivity_mm2_per_s": 1.7, "isochoric_heat_capacity_MJ_per_m3_K": 1.71, "heat_carriers": {"median_free_path_nm": 21, "median_speed_km_per_s": 2.4, "median_lifetime_ps": 7.7, "percent_of_heat_capacity_that_carries_half_the_heat": 1.6}, "frequency_below_which_heat_is_carried_cm-1": {"50%": 55, "90%": 115}, "percent_of_heat_by_frequency_cm-1": {"0 to 20": 6, "20 to 40": 27, "40 to 60": 24, "60 to 80": 18, "80 to 100": 10, "100 to 120": 6, "120 to 140": 3, "140 to 160": 2, "over 160": 3}, "percent_of_heat_by_branch": {"1": 31, "2": 26, "3": 22, "4": 4, "5": 4, "6": 7, "7 to 21": 7}, "modes_that_carry_the_most_heat": [{"branch": 3, "at": "q = (1/5, 0, 0)", "equivalent_wavevectors": 2, "frequency_cm-1": 26, "speed_km_per_s": 4.8, "lifetime_ps": 59, "percent_of_heat": 2.8}, {"branch": 1, "at": "q = (1/5, 1/19, 0)", "equivalent_wavevectors": 4, "frequency_cm-1": 20, "speed_km_per_s": 2.9, "lifetime_ps": 82, "percent_of_heat": 2.2}, {"branch": 2, "at": "q = (0, 0, 1/9)", "equivalent_wavevectors": 2, "frequency_cm-1": 16, "speed_km_per_s": 3.8, "lifetime_ps": 65, "percent_of_heat": 1.9}, {"branch": 3, "at": "q = (0, 1/19, 0)", "equivalent_wavevectors": 2, "frequency_cm-1": 25, "speed_km_per_s": 5.3, "lifetime_ps": 33, "percent_of_heat": 1.6}, {"branch": 3, "at": "q = (0, 1/19, 1/9)", "equivalent_wavevectors": 4, "frequency_cm-1": 32, "speed_km_per_s": 4.5, "lifetime_ps": 21, "percent_of_heat": 1.4}, {"branch": 1, "at": "q = (1/5, 1/19, −1/9)", "equivalent_wavevectors": 4, "frequency_cm-1": 22, "speed_km_per_s": 3.0, "lifetime_ps": 45, "percent_of_heat": 1.3}, {"branch": 1, "at": "q = (0, 0, 1/9)", "equivalent_wavevectors": 2, "frequency_cm-1": 13, "speed_km_per_s": 2.3, "lifetime_ps": 110, "percent_of_heat": 1.1}, {"branch": 3, "at": "q = (1/5, 0, −1/9)", "equivalent_wavevectors": 2, "frequency_cm-1": 35, "speed_km_per_s": 4.9, "lifetime_ps": 22, "percent_of_heat": 1.0}], "heat_capacity_weighted_anharmonic_linewidth_percent_of_frequency": 3.1, "cubic_forces_at_classical_thermal_displacements_percent_of_harmonic": 26, "four_phonon_percent_of_heat_carrying_phonons_scattering": 9, "tunnelling_percent_of_conductivity": 5}, "ground_state": {"method": "r²SCAN", "program": "dft", "energy_above_hull_meV_per_atom": 51, "magnetic_order": "none"}, "notes_on_the_results": {"notes": ["Its phonons live so long that scattering by electrons, which is left out, may well dominate. So the conductivity may be several times too high, and fall too fast with temperature.", "The direction of the lowest principal value lies 39° from c.", "The conductivity would be 10% higher without four-phonon scattering, and unchanged in the relaxation-time approximation.", "Our own correction for the longest sound waves, which phono3py's mesh samples poorly, gives 9% of the conductivity.", "A separate calculation of its harmonic spectrum, by frozen waves, found no imaginary mode at its own wavevectors."]}, "run_times": {"this_property": ["Drawing of randomly displaced supercells: 1 s on 4 vCPUs (AMD EPYC).", "r²SCAN single point, 194 runs: from 8 s (21 atoms, 36 k-points) to 80 s (35 atoms, 4×4×4 k-mesh) on 16 vCPUs, summing to 82 min.", "r²SCAN single point, 16 runs (21 atoms, 3×3×3 k-mesh): 29 to 63 s each on 4 vCPUs (AMD EPYC), summing to 11 min.", "phono3py and FourPhonon, phonon Boltzmann transport with three-phonon scattering and randomly sampled four-phonon processes, after a fit of force constants to given forces (7 atoms, 1,710 three-phonon q-points): 6.6 min on 16 vCPUs (AMD EPYC).", "Together these used 24 vCPU-hours."]}}